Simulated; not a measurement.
{"formula": "Li2Pd3B", "space_group": "P4_332", "property": "Bader charges", "method": {"name": "r²SCAN, with Bader's analysis of the density", "program": "our DFT code", "known_error": "In our tests on over 100 crystals, our DFT code's and VASP's mean charges of an element differed by 0.01 e in the median, and by about 0.3 e at most, in perchlorates, where our DFT code's match a calculation with all the electrons."}, "notes": ["A Bader charge is not an oxidation state: in a salt it's usually smaller, and in an alloy it also counts how the atoms share the space.", "Our own script averages the atoms' charges, and gives any maximum of the density on a bond between two like atoms of a non-metal or metalloid to those atoms.", "Electrons between the atoms, as in an electride, count as an atom's unless the density has a maximum there."], "values": {"mean_charges_e": {"Li": 0.86, "Pd": -0.6, "B": 0.07}, "mean_basin_volumes_Å3": {"Li": 3.5, "Pd": 21.1, "B": 7.4}}, "structure": {"cell": {"a": 6.772}, "sites": [["Li", "8c", 0.4454, 0.4454, 0.4454], ["Pd", "12d", 0.125, 0.6938, 0.5562], ["B", "4a", 0.125, 0.125, 0.125]], "relaxed_in": "r²SCAN", "starting_structure": "a measured one from the Crystallography Open Database"}, "ground_state": {"method": "r²SCAN", "program": "our DFT code", "energy_above_hull_meV_per_atom": 0, "magnetic_order": "none"}, "run_times": {"this_property": ["Our DFT code, r²SCAN single point with Bader charges (24 atoms, 500 k-points): 34 s on 16 vCPUs (AMD EPYC)."]}}